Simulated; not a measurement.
{"formula": "NiIn2SnO6", "space_group": "R3", "property": "piezoelectric response", "method": {"name": "r²SCAN+U (U = 2.4 eV on Ni), from the Berry phases and stresses of strained cells, the Born charges and the vibrations at Γ, at 0 K, with those charges from Berry phases, and with the electronic permittivity in HSE06, in its magnetic order", "program": "dft", "known_error": "In our tests of r²SCAN on three crystals like wurtzite, d₃₃ was 2 to 20% from the measured one, and a soft crystal's coefficients, or those whose electrons' and atoms' parts largely cancel, can be much further off; none of those tests was on a magnet."}, "notes": ["The coefficients are the independent ones of one domain, in Voigt's notation, with x along a and y in the plane of a and b. e is for a held strain, and d for a free crystal. Both change sign in the inverted crystal.", "The values leave out spin–orbit coupling.", "The remaining notes are on the crystal's structure and ground state.", "In our tests on oxides of divalent Mn or Ni, the gap in r²SCAN with a U was mostly too narrow, by up to 1.8 eV.", "r²SCAN+U can choose the wrong magnetic order, or give one to a crystal that really has none."], "caution": "Some of these results are doubtful; see the notes after them.", "structure": {"cell": {"a": 5.378, "c": 14.243}, "sites": [["Ni", "3a", 0, 0, 0], ["In", "3a", 0, 0, 0.2129], ["In", "3a", 0, 0, 0.7122], ["Sn", "3a", 0, 0, 0.5009], ["O", "9b", 0.0183, 0.7137, 0.5996], ["O", "9b", 0.0218, 0.3111, 0.1007]], "relaxed_in": "r²SCAN+U (U = 2.4 eV on Ni)", "starting_structure": "a calculated one from the Alexandria database"}, "values": {"largest_longitudinal_e_C_per_m2": 0.85, "largest_longitudinal_d_pC_per_N": 4.4, "largest_shear_d_pC_per_N": 4.6, "size_of_hydrostatic_d_pC_per_N": 3.0, "largest_longitudinal_g_mV_m_per_N": 37.4, "largest_thickness_coupling_k2_percent": 2.7, "largest_shear_thickness_coupling_k2_percent": 1.4, "largest_clamped_film_e31f_C_per_m2": 0.39, "largest_harvesting_figure_GPa": 1.6, "e_C_per_m2": {"e11": 0.02, "e14": 0.13, "e15": 0.03, "e22": 0.12, "e31": -0.19, "e33": -0.85}, "d_pC_per_N": {"d11": 0.0, "d14": 1.8, "d15": 0.6, "d22": 0.8, "d31": 0.7, "d33": -4.4}, "elastic_constants_GPa": {"C11": 305, "C12": 154, "C13": 116, "C33": 232, "C44": 72.3, "C14": 7.1, "C15": -1.4}}, "ground_state": {"method": "r²SCAN+U", "program": "dft", "energy_above_hull_meV_per_atom": 39, "magnetic_order": "antiferromagnetic"}, "notes_on_the_results": {"notes": ["Those differ slightly, which adds to the error of any difference between the runs, and can by itself fail a check.", "Perturbation theory here doesn't take r²SCAN with spin, so the electronic permittivity, on which k² and g rest in part, is HSE06's. The field's k-mesh was a little too coarse. So HSE06's response is corrected by half of the change that PBEsol+U shows from that mesh to a converged one, since HSE06's electronic permittivity changed by about that share in our tests. Uncorrected, the mean electronic permittivity is 4.16. In our tests HSE06's electronic permittivity was 5% below the measured one in MnO, and 7 to 25% below PBEsol+U's in four oxides.", "The longitudinal e is largest in size along c, at −0.85 C/m². Of that, +0.06 comes from the electrons with the atoms held, and −0.91 from the atoms' shifts, to which the vibration at 181 cm⁻¹ (47% In, 36% Ni and 11% Sn, by kinetic energy) gives −0.49.", "A plate's most nearly longitudinal thickness vibration has a coupling k² of up to 2.7%, with the plate's normal along c. Along it, the static permittivity with the cell held is 12.8, and the stiffness against stretching is 232 GPa. A shear thickness vibration's k² is up to 1.4%, with the normal along (x, y, z) = (0.04, 0.59, 0.81). Its motion is along (x, y, z) = (−0.15, 0.76, −0.63), with an e of 0.33 C/m² in size and a stiffness at zero field of 73.0 GPa. The static permittivity along that normal is 11.9.", "In a film that its substrate holds in the plane, the transverse coefficient e₃₁,f, which is the charge on its faces for a stretch in the plane, is up to 0.39 C/m² in size, with the film's normal along (x, y, z) = (−0.62, −0.62, 0.47). With that normal, e₃₁,f is −0.39 C/m² for a stretch along (x, y, z) = (−0.02, 0.62, 0.79), against −0.08 for one across that. Of the −0.39, 0.00 comes from the electrons with the atoms held, and −0.39 from the atoms' shifts. The harvesting figure e₃₁,f²/ε is up to 1.6 GPa, with the normal along (x, y, z) = (−0.63, −0.63, 0.45), where the film's relative permittivity is 10.8.", "In size, the largest longitudinal d is 4.4 pC/N, along c. The largest voltage coefficient g of a plate with electrodes on its faces, which is d over the free crystal's permittivity, both along its normal, is 37.4 mV m/N, along c. The largest shear coefficient of any cut is 4.6 pC/N in size, with the field along (x, y, z) = (0.04, 0.59, 0.80), and the shear in a plane that contains the field. The hydrostatic coefficient, which is the polarisation that an equal pressure on all sides gives, is 3.0 pC/N in size. For a field along the polar axis, in whichever sense gives the larger result, the least of the three principal strain coefficients is −0.7 pC/N. That is no further from zero than its error of 0.8 pC/N, so its sign isn't settled.", "For comparison, the crystal was relaxed again and calculated wholly in PBEsol, with a U of 6.2 eV on Ni. Its volume there is 0.1% larger. Its gap on the k-mesh is then 1.42 eV. That gives a largest longitudinal e of 0.83 C/m² and d of 4.6 pC/N. That relaxation, and any run in PBEsol with phonons or Berry phases, count in this record's times, but not in its values."]}, "run_times": {"this_property": ["r²SCAN+U finite-difference Γ-point phonons with their ground state (20 atoms, 64 k-points, spin-polarised): 7.1 min on 16 vCPUs (Intel Xeon).", "r²SCAN+U single point with Berry-phase polarisation, 26 runs (20 atoms, 6×6×6 k-mesh, spin-polarised): 20 s to 2.1 min each on 16 vCPUs, summing to 34 min.", "HSE06 single point (20 atoms, 25 k-points, spin-polarised): 42 s on 16 vCPUs (Intel Xeon).", "HSE06 DFPT permittivity and Born charges with their ground state (20 atoms, 25 k-points, spin-polarised): 28 min on 32 vCPUs (Intel Xeon).", "PBEsol+U single point (20 atoms, 49 k-points, spin-polarised): 14 s on 4 vCPUs (AMD EPYC).", "PBEsol+U single point, 2 runs (20 atoms, 196 k-points, spin-polarised): 16 to 17 s each on 16 vCPUs.", "PBEsol+U single point with band energies, 6 runs (20 atoms, 196 k-points, spin-polarised): from 17 s (bands at 17 k-points) to 46 s (bands at 46 k-points) on 16 vCPUs, summing to 2.7 min.", "PBEsol+U DFPT permittivity and Born charges with their ground state (20 atoms, 25 k-points, spin-polarised): 2.5 min on 16 vCPUs (Intel Xeon).", "PBEsol+U DFPT permittivity and Born charges with their ground state (20 atoms, 108 k-points, further k-points of its own for the field's response, spin-polarised): 2.3 min on 16 vCPUs (Intel Xeon).", "PBEsol+U relaxation (20 atoms, 49 k-points, spin-polarised, 5 steps): 13 s on 16 vCPUs (AMD EPYC).", "PBEsol+U DFPT Γ-point phonons, permittivity and Born charges with their ground state (20 atoms, 108 k-points, further k-points of its own for the field's response, spin-polarised): 3.8 min on 16 vCPUs (Intel Xeon).", "PBEsol+U single point with Berry-phase polarisation, 5 runs (20 atoms, 6×6×6 k-mesh, spin-polarised): 20 to 69 s each on 16 vCPUs (Intel Xeon), summing to 3.5 min.", "Together these used 30 vCPU-hours."]}}